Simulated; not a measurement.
{"formula": "Li4UO5", "space_group": "I4/m", "property": "point defect", "of": {"defect": "N on O's site", "site": ["O", "2b", 0, 0, 0.5]}, "method": {"name": "HSE06 supercell at one k-point, with the atoms held where r²SCAN left them after a search in PBEsol, and corrected for its size", "program": "VASP 6.6.1, with our DFT code for the band gap and the permittivities, and pydefect 0.10.1 for the correction"}, "notes": ["Charges from +1 to −1 were calculated, in a supercell of 80 atoms whose images lie 9.5 Å apart. There, at one mean-value k-point, away from Γ, VASP relaxed eleven defect structures with PBEsol, and then, with r²SCAN, the best at each charge that the defect held. A relaxation stops, often at its first step in the second functional, once it is predicted to gain under 4 meV more in the first or 8 meV in the second, and that gain is counted. One that runs out of steps may have up to 50 meV left. The size correction (after Kumagai and Oba) uses a static permittivity of 13 to 22 by axis. Of two sites it is on the one that is lowest at a charge of −1, by 0.25 eV in PBEsol. Its other charges were started only there, and on another site its levels may differ.", "Each charge's spin was chosen at a k-point that splits degenerate levels, and in PBEsol unless another came close there, so a higher one may be the true one. Only the nearest neighbours are listed, so longer bonds may be left out.", "The remaining notes are on the crystal's structure and ground state.", "Where empty 5f levels set the gap, that in r²SCAN can be far narrower than a hybrid functional's, and we haven't tested it against measurement.", "With spin–orbit coupling a gap in r²SCAN is usually too narrow, so it needn't be nearer the real one than the gap without."], "caution": "Some of these results are doubtful; see the notes after them.", "structure": {"cell": {"a": 6.689, "c": 4.44}, "sites": [["Li", "8h", 0.1854, 0.4191, 0], ["U", "2a", 0, 0, 0], ["O", "2b", 0, 0, 0.5], ["O", "8h", 0.0868, 0.7112, 0]], "relaxed_in": "r²SCAN", "starting_structure": "a calculated one from the Materials Project"}, "values": {"host_band_gap_eV": 4.03, "stable_charges": [1, 0, -1], "transition_levels": [{"charges": "+1/0", "above_valence_band_eV": 0.89, "below_conduction_band_eV": 3.14}, {"charges": "0/-1", "above_valence_band_eV": 1.62, "below_conduction_band_eV": 2.42}]}, "ground_state": {"method": "r²SCAN", "program": "our DFT code", "energy_above_hull_meV_per_atom": 0, "magnetic_order": "none"}, "notes_on_the_results": {"notes": ["VASP then ran HSE06 on three of the defect's structures and on the perfect cell, with the atoms held. Those are the states that were stable in r²SCAN or might become so, and the hybrid hasn't tested any other charge. The valence-band top is the perfect cell's highest level, moved by r²SCAN's step from its k-point to the true top, and the gap of 4.0 eV is HSE06's by our DFT code. These values leave out spin–orbit coupling, which narrows the ground state's gap by 0.42 eV.", "As the Fermi level rises through the gap, the defect's charge goes from +1 to 0, then −1. (+1/0) lies 0.89 eV above the valence-band top and 3.14 eV below the conduction-band bottom. (0/−1) lies 1.62 eV above the valence-band top and 2.42 eV below the conduction-band bottom.", "Counting from the valence-band top, the study from r²SCAN's energies, in the same gap, has (+1/0) at 1.05 eV; (0/−1) at 1.66 eV.", "At a charge of −1, it has 4 Li at 2.16 Å and 2 U at 2.16 Å, where O had 4 Li at 2.17 Å and 2 U at 2.22 Å. At a charge of 0, with one unpaired electron and 59% of the atoms' spin on one N, it has 4 Li at 2.21 Å and 2 U at 2.24 Å, where O had 4 Li at 2.17 Å and 2 U at 2.22 Å. At a charge of +1, with two unpaired electrons and 55% of the atoms' spin on one N, it has 4 Li at 2.26 Å and 2 U at 2.28 Å, where O had 4 Li at 2.17 Å and 2 U at 2.22 Å.", "At a charge of +1, HSE06 leaves a force of 1.1 eV/Å, net of any in the perfect cell, on an atom, so that state might gain up to some tenths of an eV by relaxing.", "Much of the conduction-band bottom lies on U, whose 5f levels r²SCAN misplaces, so the defect's levels are less sure than usual.", "HSE06 often makes so wide a gap too narrow, by a few tenths of an eV or, in the widest, by over 2 eV, so levels may lie further from one edge or both than is given, and one just inside the true gap may be missed.", "The remaining notes are on the crystal's structure and ground state.", "Learned potentials relaxed some other structures of this formula and put them higher, and DFT didn't calculate them, so one may still be lower."], "on_the_method": {"known_error": "Only two deep acceptors' levels were checked, which were 0.06 and 0.13 eV deeper than measured."}}, "run_times": {"this_property": ["Our DFT code, r²SCAN single point (10 atoms, 96 k-points): 4 s on 4 vCPUs (AMD EPYC).", "Our DFT code, HSE06 single point with band energies (10 atoms, 5×5×5 k-mesh, bands at 5 k-points): 42 s on 16 vCPUs (AMD EPYC).", "Our DFT code, r²SCAN single point with band energies (10 atoms, 7×7×7 k-mesh, bands at 4 k-points): 9 s on 4 vCPUs (AMD EPYC).", "Our DFT code, r²SCAN DFPT Γ-point phonons, permittivity and Born charges with their ground state (10 atoms, 160 k-points, 640-point k-mesh for the field's response in a reduced basis, 1,024-point k-mesh for the sum of the electric susceptibility): 1.9 min on 16 vCPUs (AMD EPYC).", "pydefect, finite-size charge corrections, 13 runs: 2 s each on 4 vCPUs, summing to 26 s.", "Its runs, timed or not, include those on the perfect crystal, and the semilocal search for the defect's structures."]}}